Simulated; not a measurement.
{"material": "amorphous In₄₁Sn₄₀Ga₁₉ oxide", "nominal_atomic_percent": {"Ga": 7.04, "In": 15.19, "O": 62.96, "Sn": 14.81}, "how_its_cells_were_made": "The learned potential PET-MAD-S 1.6 cooled 6 melts of about 99 atoms (starting temperature 3400 to 4100 K) at 74 to 91 K/ps, with its pressure corrected to DFT's, to 45% of their starting temperature, and then to 300 K in a few ps. VASP, in r²SCAN+rVV10 without spin, then relaxed each glass's atoms and volume at 0 K. Springs kept the hot anions from pairing. So fast a quench leaves more disorder than a real glass has, and the composition may really crystallise or unmix.", "cell": "Number 5 of 6. One cell's values scatter about the glass's.", "atoms_in_the_cell": {"Ga": 7, "In": 15, "O": 63, "Sn": 15}, "structure": {"method": "A learned potential's quench, last relaxed in r²SCAN+rVV10 by our DFT code.", "cubic_cell_side_angstrom": 10.875, "positions_angstrom": {"Ga": [[3.05, 8.25, 4.82], [9.21, 6.9, 5.47], [9.66, 8.75, 0.3], [2.94, 0.1, 4.69], [3.01, 5.29, 5.74], [7.65, 0.43, 5.48], [0.77, 1.57, 8.41]], "In": [[1.13, 7.43, 7.6], [7.81, 4.47, 10.48], [9.44, 1.41, 0.2], [10.65, 0.96, 3.21], [6.56, 8.28, 5.58], [8.2, 1.77, 8.07], [1.42, 2.64, 5.57], [4.42, 9.76, 1.77], [2.46, 2.65, 1.94], [3.86, 9.79, 7.57], [8.14, 5.84, 2.83], [7.02, 1.96, 2.4], [2.86, 4.49, 9.09], [10.47, 4.48, 8.0], [4.84, 2.33, 6.7]], "O": [[6.92, 6.65, 6.99], [2.81, 8.33, 8.64], [7.07, 5.68, 1.14], [7.76, 8.99, 0.24], [10.22, 10.02, 4.31], [8.15, 2.92, 0.95], [2.14, 6.01, 0.43], [9.0, 3.37, 6.94], [4.37, 7.03, 1.25], [1.7, 4.5, 2.72], [10.66, 2.86, 4.12], [2.35, 7.0, 6.02], [1.92, 0.57, 9.48], [0.55, 1.63, 1.25], [5.3, 1.92, 3.55], [10.7, 7.0, 4.33], [0.79, 0.96, 6.67], [7.72, 7.15, 4.3], [9.22, 8.49, 2.23], [6.18, 0.04, 1.27], [8.69, 8.49, 6.33], [9.86, 4.66, 10.06], [6.16, 8.37, 2.28], [4.43, 5.93, 9.69], [10.4, 10.37, 10.72], [10.08, 5.46, 1.99], [9.02, 0.33, 6.68], [4.59, 8.54, 6.06], [9.84, 6.37, 7.23], [10.05, 2.03, 9.15], [0.01, 9.09, 7.86], [8.76, 0.51, 2.13], [7.12, 9.24, 8.35], [0.37, 7.86, 0.96], [7.67, 0.95, 9.88], [1.14, 5.83, 8.97], [6.6, 1.26, 6.77], [1.36, 3.27, 7.87], [2.21, 7.5, 3.23], [3.7, 0.59, 6.33], [2.66, 3.15, 10.72], [7.03, 10.02, 4.37], [1.15, 4.73, 5.57], [4.79, 0.1, 9.15], [2.77, 9.19, 0.52], [1.85, 9.61, 5.48], [6.81, 3.89, 8.78], [7.11, 6.54, 9.56], [4.15, 4.05, 2.12], [8.13, 1.81, 4.34], [9.69, 7.45, 9.84], [3.31, 0.81, 1.02], [5.17, 8.7, 10.42], [4.17, 2.79, 8.59], [3.84, 9.7, 3.73], [3.98, 5.14, 7.31], [1.02, 10.17, 2.42], [4.11, 5.73, 4.21], [7.02, 4.11, 3.41], [2.03, 1.45, 3.84], [9.16, 5.06, 4.72], [6.07, 3.92, 5.85], [3.48, 3.36, 5.35]], "Sn": [[10.64, 10.11, 6.24], [6.31, 7.36, 0.48], [7.63, 9.7, 2.43], [1.41, 10.68, 0.52], [3.35, 7.54, 10.4], [5.02, 3.85, 3.96], [0.3, 8.42, 3.0], [5.78, 5.52, 8.17], [6.53, 10.23, 9.98], [7.96, 3.56, 5.25], [0.11, 4.89, 3.81], [0.11, 6.06, 0.08], [3.15, 5.87, 2.32], [3.64, 1.54, 10.0], [8.39, 7.68, 8.24]]}}, "density": {"method": "The volume that VASP's r²SCAN+rVV10 gave after the learned potential's quench.", "known_error": "It was 4% from the measured density (root mean square) in 45 oxide glasses and dense films.", "g_per_cm3": 6.45}, "thermal_conductivity": {"method": "Calculated by the harmonic theory of Allen and Feldman, in r²SCAN+rVV10 without spin, by our plane-wave PAW DFT code. That relaxed the cell's atoms again at its volume, to 0.003 eV/Å, and found its force constants by perturbation theory, at 500 eV and Γ. They were interpolated to 4×4×4 wavevectors, with the long-ranged forces of the Born charges. A mode's diffusivity sums its couplings to the others by the heat flux, and we gave that sum's delta function a Gaussian's standard deviation of 1.1 meV, which is four spacings of the lower half of the modes. The modes have Bose–Einstein statistics, and the structure is frozen at every temperature. Anharmonicity, the long free paths of sound waves, any electrons' heat and a film's interfaces are left out.", "known_error": "It usually reads low, and it failed its check on films. For about 55 bulk oxide glasses at room temperature, it gave a median 0.8 of the measured value, and 0.65 to 1.1 for eight in ten. About a quarter of those were measured as diffusivities, which we multiplied by our own heat capacities. For 19 oxide and nitride films the median was 0.8 too, but that range was 0.5 to 1.6, and it predicted the changes between one laboratory's films no better than assuming none. In–Zn and In–Ga–Zn oxides read 0.45 to 0.75, and no oxide of Hf or Zr could be checked. Other temperatures are nearly unchecked, and the cold values can be much lower still, as Si₃N₄'s was at 100 K.", "at_300_k_w_per_m_k": 0.771, "along_x_y_and_z_at_300_k_w_per_m_k": [0.808, 0.767, 0.739], "by_temperature_w_per_m_k": {"100 K": 0.423, "150 K": 0.563, "200 K": 0.659, "250 K": 0.725, "300 K": 0.771, "400 K": 0.827, "500 K": 0.858, "600 K": 0.876}}, "dielectric_response": {"method": "Perturbation theory in r²SCAN+rVV10 by our DFT code, on a shifted 2×2×2 mesh, with the ions' part from the harmonic modes at Γ. One soft mode can dominate that part in a cell.", "known_error": "These weren't themselves checked against measurements. In 356 oxide cells both constants were a median 2% above those of a method in VASP, whose static constant erred by about 25% against measured oxides. That one was 1.6 to 1.8 times too high for five of nine films with much La or Zr, and only 0.4 to 0.6 of the four highest measured constants, those of Nb₂O₅, SrTa₂O₆, LaLuO₃ and a bismuth borate.", "electronic_dielectric_constant": 4.27, "static_dielectric_constant": 16.7, "mean_born_charges_e": {"Ga": 2.94, "In": 3.34, "O": -2.08, "Sn": 4.03}}, "run_times": ["r²SCAN+rVV10 relaxation, perturbation theory with a field and Allen–Feldman sums in our DFT code (100 atoms): 667 s on 16 vCPUs (AMD EPYC)."]}